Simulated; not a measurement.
{"formula": "SiO2", "space_group": "P3_221", "property": "a calculation that gave no result", "of": {"calculation": "a search for hops in a learned potential", "settings": {"ion": "O", "by": "vacancy"}}, "method": {"name": "a search for hops in a learned potential, for the crystal as relaxed in r²SCAN", "program": "UPET 0.3.1, and the DFT code"}, "notes": ["The remaining notes are on the crystal's structure and ground state.", "The gap in r²SCAN is typically 20 to 30% too narrow, by our tests."], "structure": {"cell": {"a": 4.922, "c": 5.417}, "sites": [["Si", "3a", 0.4692, 0, "2/3"], ["O", "6c", 0.1446, 0.7313, 0.5485]], "relaxed_in": "r²SCAN", "starting_structure": "a measured one from the Crystallography Open Database"}, "ground_state": {"method": "r²SCAN", "program": "dft", "energy_above_hull_meV_per_atom": 0, "magnetic_order": "none"}, "notes_on_the_results": {"notes": ["No barrier is given for O by vacancies, since the search in the learned potential failed to reach the saddle of a hop that may decide the barrier, and a second search, in PET-OMat, gave no sound path either. So DFT had no sound path to calculate. The search ran in the learned potential PET-MAD, in a supercell of 54 atoms that repeats every 8.5 Å, with the crystal's lattice held. The vacancy and its saddles were then relaxed again in a cell of 324 atoms (14.8 Å), whose energies are given. The potential has no notion of charge. Energies are counted from the vacancy's lowest form. The lowest hops are one of 3.40 Å along ⟨2 −1 1⟩, with its saddle at 3.62 eV (6.38 in the smaller cell); one of 2.62 Å, at 5.10 eV in the smaller cell; one of 2.64 Å, at 5.27 eV in the smaller cell; another of 2.62 Å, at 5.38 eV in the smaller cell; one of 3.58 Å, at 5.84 eV in the smaller cell. A saddle that is given only for the smaller cell couldn't be followed into the larger. Of 8 candidate hops, 6 were followed to a saddle. As the potential relaxes them, without DFT, the hops that it followed to a saddle cross the crystal along a, or along a like direction in a separate row at 3.62 eV, which fails a check and may be far off. That figure doesn't count as a value. Halfway along, and roughly relaxed by the potential in the smaller cell, one hop whose saddle wasn't reached lies at 1.59 eV. The search broke down there, so that is no result. Every barrier, place, length and energy here, but the perfect crystal's, comes from structures that the learned potential relaxed and DFT didn't. Fixed settings of the search for hops, unless a run says otherwise: BFGS relaxes the defect's forms to 0.015 eV/Å or for 150 steps, whichever comes first. A band starts with 5 to 9 images between its ends, and has springs of 1 eV/Å² and the improved tangent. FIRE moves it to 0.3 eV/Å or for 25 steps, and then, with its top image climbing and looser limits for the others, to 0.04 eV/Å or for 80 steps. A band that passes a resting place is split there. A top image that hasn't settled is then moved on its own, by BFGS. A hop is given up if its ends relax to other places, if over 0.12 eV/Å is left on its top image, or if an atom jumps over 2.2 Å between images. In a larger cell BFGS relaxes each form and saddle to 0.01 eV/Å or for 110 steps, with a saddle kept from moving along its band. Any band still running 120 minutes into the search is stopped, and so is any relaxation at 180 minutes. Within one search, any second potential only recalculates the energies, with no atom moved, and its figures aren't given here."]}, "run_times": {"this_calculation": ["The learned potential PET-MAD, relaxations and nudged elastic bands for a vacancy's hops (53 atoms, at least 6 paths, minima and saddles relaxed again with 323 atoms): 30 min on 16 vCPUs (Intel Xeon).", "The learned potential PET-OMat, relaxations and nudged elastic bands for a vacancy's hops (53 atoms, at least 5 paths, minima and saddles relaxed again with 323 atoms): 16 min on 16 vCPUs (AMD EPYC).", "Together these used 12 vCPU-hours."]}}